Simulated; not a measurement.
{"material": "amorphous SiO₂/largely crystalline HfO₂ with an oxide layer of Zr", "family": "dipole layers between amorphous silica and largely crystalline hafnia", "design": {"dopant": "Zr", "codopant": null, "share": 50}, "added_cations_1e14_per_cm2": {"Zr": 7.26}, "method": "Learned potentials made this structure. NEP89 quenched the two films, and PET-MAD relaxed them, and then, with every mass set to 25 u, melted the middle of the stack at 5000 K, held it at 3200 K for 4.5 ps, cooled it to 1400 K in 9 ps and then to 100 K, and relaxed it. r²SCAN at 500 eV (PAW, Γ point, dipole correction) then relaxed it for up to 12 steps, towards 0.12 eV/Å. Atoms tagged 0 stayed where the potentials put them, and those tagged 2 moved as one body. The undoped stacks' and crystalline oxides' values were calculated beforehand in the DFT code, with the same PAW files. A threshold shift is the vacuum step of a blank, which is the same stack with a layer of HfO₂, less this stack's.", "check_against_measurements": "This method missed its check: for six elements, differences between mean shifts were 0.32 V off, where 0.25 was allowed and predicting no change gives 0.44. That supports a large change's direction, and not its size. The other quantities are unchecked. No measured shift was compared for Zr.", "limits": "There is no silicon channel, gate metal or fixed charge, and the layer was put at the interface by hand. The potentials have no explicit long-range electrostatics. PET-MAD's energies favour large dipoles more than r²SCAN's do, so it probably exaggerates differences between layers. The slab's free faces can set its gap. The melt's height is fixed by an assumed volume for each oxide, which the added thickness mostly repeats.", "note": "This is one small glass. Its step scatters from glass to glass by 0.6 to 1.2 V, depending on the layer, so only the mean of many is a prediction. A state's shares are as the DFT code divides it among the atoms, and another division would give other shares.", "zero_of_the_shifts": "The blank only adds HfO₂ to HfO₂, which should shift nothing, yet its vacuum step lies 0.26 ± 0.05 V from that of the stack with no layer, for an unknown cause. So the zero of these shifts is unsure by about that much, and those from the blank were mostly more negative than the measured ones. This layer's mean shift is negative from the blank and positive from the stack with no layer, so the calculation doesn't show which way it moves a threshold.", "threshold_shift_of_all_cells_V": {"mean": -0.075, "standard_error": 0.065, "cells": 125, "mean_from_the_stack_with_no_layer": 0.199}, "r2SCAN": {"vacuum_step_hafnia_less_silica_eV": -2.549, "slab_gap_eV": 3.671, "highest_filled_state_shares": {"Si": 0.0, "O": 0.96, "Hf": 0.02, "Zr": 0.02}, "lowest_empty_state_shares": {"Si": 0.01, "O": 0.4, "Hf": 0.59, "Zr": 0.0}, "threshold_shift_V": 0.616, "largest_force_left_eV_per_angstrom": 0.114, "dopants": {"Zr": {"effective_coordination_number": 4.92, "oxygen_bond_angstrom": 2.06, "share_of_its_oxygens_on_Si": 0.31, "share_of_its_oxygens_on_Hf": 0.62}}, "Si_O_Si_bridges": 41, "oxygens_on_one_Si": 14, "O_O_bonds": 0}, "structure_from_the_learned_potentials": {"cell_angstrom": [10.5, 10.5, 29.0], "elements": "Si O O O O Si Si O O O Si O Si O O Si Si O Si Si O O O O O O O Si O O Si O O O O O O O Si O Si Si O O Si O Si O O O O Si O O O O Si O O O Si O O Si O O Si O O Si Si Si O Hf Hf O O O O O O O O Hf O Hf O O O O O Hf O Hf O Hf O O O O O Hf Hf O O Hf Hf O O O O O Hf Hf O O O O Hf Hf O O O O Hf Hf O O O O Hf Hf O O Hf Hf O Hf Hf O O O Hf O O Zr O O O Zr O O O O O O O Zr O Zr O O Zr Zr Zr O O Zr", "tags": "000001011011011100101010101100101100001101100101011011011110000110100100221222121111112221212121122121112212111222111122122112111222222112212211111111111111111111111111", "positions_angstrom": [[2.89, 8.423, 5.679], [7.888, 6.806, 6.027], [8.286, 2.009, 7.006], [9.665, 8.575, 5.531], [4.387, 8.602, 5.104], [8.514, 3.214, 11.878], [6.776, 9.222, 8.561], [5.213, 6.148, 10.896], [4.228, 2.808, 10.113], [8.072, 8.752, 7.697], [3.325, 1.629, 10.859], [0.859, 7.717, 12.068], [1.938, 3.24, 6.746], [7.507, 10.447, 9.339], [6.632, 7.859, 12.252], [8.983, 5.587, 9.843], [1.843, 8.073, 8.22], [3.144, 2.26, 6.267], [7.455, 9.126, 12.848], [1.388, 6.0, 6.221], [6.451, 1.956, 10.339], [4.971, 0.527, 5.514], [3.894, 0.175, 11.368], [1.742, 9.541, 5.322], [7.9, 6.658, 10.355], [8.966, 5.626, 8.216], [10.494, 6.04, 10.281], [3.451, 4.646, 20.197], [0.643, 9.047, 7.679], [0.4, 2.81, 6.442], [1.06, 2.341, 9.311], [2.182, 4.626, 5.983], [6.898, 9.506, 14.28], [0.434, 6.243, 18.811], [7.006, 9.18, 5.269], [5.868, 2.868, 5.958], [1.496, 6.551, 7.752], [10.315, 5.756, 5.923], [1.322, 6.773, 10.796], [6.069, 8.263, 9.639], [8.16, 8.385, 6.102], [7.525, 0.83, 10.694], [7.107, 10.362, 11.887], [10.125, 0.452, 6.051], [8.85, 5.644, 6.592], [0.643, 3.152, 10.622], [0.329, 9.528, 6.141], [1.95, 7.988, 9.835], [4.987, 1.571, 8.018], [8.554, 4.224, 10.583], [2.547, 5.711, 11.045], [9.874, 1.693, 7.023], [2.168, 1.233, 9.768], [3.627, 7.377, 12.68], [2.157, 7.042, 5.244], [8.772, 1.711, 11.244], [6.448, 7.193, 10.797], [9.067, 8.834, 12.845], [6.933, 2.97, 18.455], [5.635, 9.435, 7.434], [4.702, 1.822, 6.425], [6.578, 3.609, 8.32], [3.113, 8.473, 7.296], [10.167, 7.731, 13.276], [4.389, 4.804, 12.974], [1.97, 3.516, 8.331], [3.951, 5.978, 11.94], [10.328, 1.296, 8.508], [8.047, 4.34, 6.128], [5.557, 2.572, 9.176], [7.188, 3.207, 6.85], [5.518, 9.542, 5.82], [3.51, 2.184, 22.068], [0.009, 0.714, 23.462], [9.034, 5.121, 15.329], [7.005, 2.184, 22.073], [5.254, 4.671, 23.838], [5.26, 7.112, 23.889], [5.263, 8.947, 20.31], [5.261, 9.921, 23.835], [7.49, 8.764, 18.147], [8.618, 5.781, 19.65], [8.682, 0.681, 19.634], [3.832, 10.363, 19.682], [8.878, 8.647, 20.253], [8.955, 7.307, 18.41], [0.006, 4.712, 21.881], [0.004, 7.435, 22.076], [0.014, 9.963, 21.877], [1.921, 0.566, 16.133], [1.762, 9.918, 23.832], [2.711, 1.278, 14.216], [3.506, 4.712, 21.883], [6.959, 4.528, 19.679], [0.007, 2.186, 22.075], [7.131, 9.585, 16.207], [1.68, 8.644, 20.253], [3.507, 7.433, 22.079], [8.755, 4.671, 23.837], [6.177, 5.74, 18.374], [7.012, 7.431, 22.07], [1.636, 1.721, 17.848], [8.784, 2.187, 17.906], [8.881, 3.4, 16.376], [1.761, 1.86, 23.885], [3.51, 0.714, 23.46], [5.502, 1.89, 17.333], [8.753, 7.116, 23.896], [0.689, 8.142, 14.521], [6.893, 5.117, 14.908], [0.256, 3.144, 18.344], [3.513, 9.958, 21.878], [7.008, 5.965, 23.465], [8.756, 3.301, 22.364], [5.283, 3.648, 16.306], [1.473, 2.751, 14.437], [9.639, 3.616, 12.982], [1.73, 0.648, 19.554], [7.006, 0.716, 23.464], [8.757, 8.551, 22.361], [10.365, 0.644, 17.698], [1.755, 4.668, 23.837], [8.761, 9.924, 23.829], [3.589, 9.575, 14.36], [10.433, 4.56, 19.745], [1.757, 8.549, 22.361], [8.792, 3.401, 20.195], [3.618, 1.733, 18.153], [3.259, 5.982, 19.361], [5.255, 1.864, 23.891], [5.256, 3.303, 22.363], [5.26, 8.549, 22.362], [1.751, 7.11, 23.891], [7.008, 9.961, 21.88], [0.002, 5.964, 23.467], [7.062, 9.892, 19.76], [2.007, 3.826, 20.21], [1.758, 3.302, 22.361], [3.504, 5.963, 23.468], [0.076, 8.663, 18.162], [8.755, 1.864, 23.891], [7.008, 4.709, 21.882], [10.399, 10.087, 19.676], [5.624, 0.741, 19.269], [3.796, 6.366, 15.926], [2.911, 9.271, 12.446], [9.106, 9.384, 15.875], [1.586, 0.017, 13.086], [5.181, 10.466, 16.526], [5.633, 3.627, 13.981], [0.461, 5.43, 16.002], [7.104, 3.254, 12.711], [4.922, 3.901, 20.172], [1.996, 8.037, 16.611], [9.468, 6.368, 13.724], [7.432, 0.99, 16.952], [4.577, 1.992, 14.364], [5.739, 5.789, 16.445], [2.762, 2.324, 12.227], [1.145, 3.618, 12.643], [3.516, 9.063, 18.25], [1.663, 5.356, 13.433], [2.047, 7.51, 18.676], [4.041, 8.798, 16.162], [0.465, 9.5, 16.219], [8.431, 6.407, 16.741], [5.834, 7.903, 16.224], [1.851, 6.346, 15.091]]}, "structure_after_r2SCAN": {"cell_angstrom": [10.5, 10.5, 29.0], "elements": "Si O O O O Si Si O O O Si O Si O O Si Si O Si Si O O O O O O O Si O O Si O O O O O O O Si O Si Si O O Si O Si O O O O Si O O O O Si O O O Si O O Si O O Si O O Si Si Si O Hf Hf O O O O O O O O Hf O Hf O O O O O Hf O Hf O Hf O O O O O Hf Hf O O Hf Hf O O O O O Hf Hf O O O O Hf Hf O O O O Hf Hf O O O O Hf Hf O O Hf Hf O Hf Hf O O O Hf O O Zr O O O Zr O O O O O O O Zr O Zr O O Zr Zr Zr O O Zr", "tags": "000001011011011100101010101100101100001101100101011011011110000110100100221222121111112221212121122121112212111222111122122112111222222112212211111111111111111111111111", "positions_angstrom": [[2.89, 8.423, 5.679], [7.888, 6.806, 6.027], [8.286, 2.009, 7.006], [9.665, 8.575, 5.531], [4.387, 8.602, 5.104], [8.58, 3.183, 11.824], [6.776, 9.222, 8.561], [5.224, 6.242, 10.957], [4.23, 2.809, 10.087], [8.072, 8.752, 7.697], [3.357, 1.602, 10.798], [0.895, 7.78, 11.89], [1.938, 3.24, 6.746], [7.484, 10.576, 9.128], [6.711, 7.87, 12.314], [9.013, 5.585, 9.828], [1.843, 8.073, 8.22], [3.144, 2.26, 6.267], [7.528, 9.226, 12.681], [1.388, 6.0, 6.221], [6.472, 2.011, 10.328], [4.971, 0.527, 5.514], [3.868, 0.115, 11.272], [1.742, 9.541, 5.322], [7.925, 6.624, 10.395], [8.966, 5.626, 8.216], [10.536, 6.037, 10.215], [3.539, 4.898, 19.82], [0.643, 9.047, 7.679], [0.4, 2.81, 6.442], [1.074, 2.338, 9.298], [2.182, 4.626, 5.983], [7.024, 9.889, 14.017], [0.507, 6.477, 18.459], [7.006, 9.18, 5.269], [5.868, 2.868, 5.958], [1.496, 6.551, 7.752], [10.315, 5.756, 5.923], [1.373, 6.749, 10.695], [6.143, 8.301, 9.7], [8.16, 8.385, 6.102], [7.569, 0.871, 10.525], [7.115, 10.27, 11.563], [10.125, 0.452, 6.051], [8.85, 5.644, 6.592], [0.723, 3.117, 10.66], [0.329, 9.528, 6.141], [2.027, 8.008, 9.812], [4.987, 1.571, 8.018], [8.65, 4.194, 10.542], [2.633, 5.752, 10.918], [9.874, 1.693, 7.023], [2.174, 1.218, 9.74], [3.48, 7.332, 12.783], [2.157, 7.042, 5.244], [8.818, 1.684, 11.176], [6.505, 7.22, 10.849], [9.143, 8.953, 12.653], [7.011, 3.237, 18.045], [5.635, 9.435, 7.434], [4.702, 1.822, 6.425], [6.578, 3.609, 8.32], [3.113, 8.473, 7.296], [10.186, 7.794, 13.049], [4.358, 4.812, 12.933], [1.97, 3.516, 8.331], [3.93, 6.012, 11.928], [10.328, 1.296, 8.508], [8.047, 4.34, 6.128], [5.563, 2.581, 9.155], [7.188, 3.207, 6.85], [5.518, 9.542, 5.82], [3.598, 2.493, 21.685], [0.097, 1.022, 23.078], [9.132, 5.262, 15.033], [7.093, 2.492, 21.69], [5.342, 4.98, 23.455], [5.348, 7.421, 23.506], [5.353, 9.243, 19.942], [5.349, 10.229, 23.451], [7.537, 8.954, 17.844], [8.713, 6.008, 19.272], [8.789, 0.932, 19.244], [3.903, 10.637, 19.277], [8.985, 8.916, 19.88], [9.046, 7.543, 18.055], [0.094, 5.02, 21.498], [0.092, 7.744, 21.693], [0.103, 10.271, 21.494], [2.171, 0.498, 15.929], [1.85, 10.226, 23.449], [2.989, 1.26, 14.132], [3.595, 5.021, 21.5], [7.036, 4.762, 19.294], [0.095, 2.495, 21.692], [7.227, 9.798, 15.929], [1.748, 8.929, 19.896], [3.596, 7.741, 21.696], [8.843, 4.98, 23.454], [6.253, 6.048, 18.092], [7.1, 7.739, 21.687], [1.704, 1.962, 17.346], [8.853, 2.406, 17.57], [8.962, 3.54, 15.979], [1.85, 2.168, 23.502], [3.598, 1.022, 23.076], [5.539, 2.101, 16.861], [8.842, 7.424, 23.513], [0.744, 8.157, 14.261], [7.015, 5.294, 14.556], [0.315, 3.361, 17.976], [3.602, 10.266, 21.495], [7.096, 6.274, 23.082], [8.844, 3.61, 21.98], [5.413, 4.003, 16.029], [1.713, 2.72, 14.544], [9.686, 3.558, 12.971], [1.824, 0.919, 19.1], [7.095, 1.024, 23.081], [8.845, 8.86, 21.978], [10.448, 0.869, 17.25], [1.843, 4.976, 23.454], [8.85, 10.233, 23.446], [3.742, 9.685, 14.078], [10.514, 4.789, 19.356], [1.845, 8.857, 21.978], [8.872, 3.644, 19.831], [3.681, 2.024, 17.71], [3.347, 6.237, 18.997], [5.343, 2.173, 23.508], [5.345, 3.612, 21.98], [5.349, 8.858, 21.979], [1.839, 7.418, 23.508], [7.096, 10.27, 21.497], [0.091, 6.272, 23.084], [7.135, 10.178, 19.376], [2.096, 4.088, 19.843], [1.846, 3.61, 21.978], [3.593, 6.272, 23.085], [0.2, 8.888, 17.812], [8.844, 2.172, 23.507], [7.097, 5.017, 21.499], [10.519, 10.347, 19.272], [5.691, 1.016, 18.874], [3.936, 6.572, 15.714], [2.779, 9.266, 12.304], [9.183, 9.392, 15.64], [1.597, 0.055, 13.102], [5.258, 10.561, 16.324], [5.754, 3.768, 13.892], [0.563, 5.63, 15.703], [7.161, 3.242, 12.62], [5.002, 4.147, 19.809], [2.085, 8.162, 16.28], [9.471, 6.42, 13.361], [7.501, 1.204, 16.615], [4.815, 2.055, 14.624], [5.942, 6.064, 16.144], [2.914, 2.281, 12.235], [1.191, 3.493, 12.69], [3.591, 9.237, 17.95], [1.634, 5.296, 13.223], [2.119, 7.744, 18.34], [4.144, 8.927, 15.898], [0.568, 9.613, 15.831], [8.454, 6.534, 16.444], [5.982, 8.108, 15.819], [2.032, 6.448, 14.797]]}, "run_times": ["melt and quench of 2 cells with the learned potential PET-MAD, 64 runs (168 atoms): 2,068 to 5,684 s each on 4 vCPUs (AMD EPYC, Intel Xeon).", "r²SCAN relaxation, 127 runs (168 atoms): 86 to 1,013 s each on 16 vCPUs (AMD EPYC, Intel Xeon).", "HSE06 single point, 4 runs (168 atoms): 453 to 601 s each on 16 vCPUs (AMD EPYC)."]}